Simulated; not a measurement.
{"formula": "SrLa2GeN", "space_group": "P4/mmm", "property": "plasma frequency and Fermi velocity", "method": {"name": "r²SCAN+rVV10", "program": "The DFT code and BoltzTraP2 26.3.1", "known_error": "In our tests on 28 metals, its plasma frequencies missed the measured ones by 13% in the median and were mostly too high, most of all in the magnets Fe and FeSn, at 1.7 and 2.6 times the measured."}, "notes": ["BoltzTraP2 interpolated the bands from 164 irreducible k-points. The sums over the Fermi surface are at 300 K, without spin–orbit coupling. The plasma frequency is Drude's, unscreened. All electrons are taken to have one mean free path λ, which isn't calculated. Correlations that make electrons heavier are left out."], "values": {"plasma_frequency_eV": 3.4, "rms_fermi_velocity_1e5_m_per_s": 5.14, "resistivity_times_mean_free_path_1e-16_ohm_m2": 22.1, "lowest_plasma_frequency_eV": 3.07, "highest_plasma_frequency_eV": 3.56, "resistivity_times_mean_free_path_along_best_axis_1e-16_ohm_m2": 20.2, "resistivity_times_mean_free_path_along_worst_axis_1e-16_ohm_m2": 27.3}, "structure": {"cell": {"a": 5, "c": 5.092}, "sites": [["Sr", "1a", 0, 0, 0], ["La", "2e", 0, 0.5, 0.5], ["Ge", "1c", 0.5, 0.5, 0], ["N", "1b", 0, 0, 0.5]], "relaxed_in": "r²SCAN+rVV10", "starting_structure": "a calculated one from the Alexandria database"}, "ground_state": {"method": "r²SCAN+rVV10", "program": "dft", "energy_above_hull_meV_per_atom": 83, "magnetic_order": "none"}, "notes_on_the_results": {"notes": ["The plasma frequency is 3.56 eV in the ab plane and 3.07 along c, with a root mean square of 3.40. On their own k-mesh, these sums have 0.43 states per eV and atom at the Fermi level.", "The resistivity times λ is 20.2 × 10⁻¹⁶ Ω m² in the ab plane and 27.3 along c, with a harmonic mean of 22.1."]}, "run_times": {"this_property": ["r²SCAN+rVV10 single point with band energies, 2 runs (5 atoms, 320 k-points): 10 s (bands at 70 k-points) and 13 s (bands at 164 k-points) on 4 vCPUs (Intel Xeon).", "r²SCAN+rVV10 single point with band energies (5 atoms, 320 k-points, bands at 320 k-points): 8 s on 16 vCPUs (AMD EPYC).", "BoltzTraP2, band interpolation and Boltzmann transport, 2 runs (5 atoms, 6 bands): 5 s (164 irreducible k-points) and 6 s (70 irreducible k-points) on 4 vCPUs (Intel Xeon).", "Together these used 4.4 vCPU-minutes."]}}